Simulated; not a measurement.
{"formula": "Ba2GaAsO", "space_group": "P2_1/m", "property": "dielectric response", "method": {"name": "r²SCAN perturbation theory for the field, and r²SCAN+rVV10 finite displacements for the vibrations, at 0 K", "program": "dft", "known_error": "In our tests against measurements, in r²SCAN, electronic permittivities of main-group and closed-shell compounds were typically 4% too high (65 crystals), and static ones from 20 to 40 were 16% off (20, mostly measured at room temperature)."}, "notes": ["The indices and the reflectance, at normal incidence, hold well below the gap and above the vibrations, and the polarisability is by Clausius and Mossotti's relation. A single permittivity is a mean over directions, and the single index and the reflectance follow from the mean electronic permittivity. The principal indices are listed lowest first, and the birefringence is their spread.", "Tensors have x along a and y in the plane of a and b, and a Born tensor is that of the atom at its site's listed position, with a row for each direction of the field. An element's sites are numbered in the structure's order.", "The listed frequencies are harmonic, at Γ and transverse, with each degenerate set given once. Stability away from Γ wasn't calculated."], "caution": "Some of these results are doubtful; see the notes after them.", "values": {"static_permittivity": 23.7, "electronic_permittivity": 10.4, "ionic_permittivity": 13.3, "refractive_index": 3.22, "principal_refractive_indices": [2.808, 3.396, 3.414], "birefringence": 0.606, "reflectance_below_the_gap": 0.277, "electronic_polarisability_Å3_per_formula_unit": 24.3, "static_permittivity_tensor": [[30.9, 0, -5.3], [0, 23.1, 0], [-5.3, 0, 17.2]], "electronic_permittivity_tensor": [[11.0, 0, -1.28], [0, 11.7, 0], [-1.28, 0, 8.41]], "born_charges_e": [{"site": "Ba1", "mean": 2.44, "tensor": [[3.47, 0, 0.27], [0, 1.8, 0], [-0.33, 0, 2.07]]}, {"site": "Ba2", "mean": 2.89, "tensor": [[2.44, 0, -0.19], [0, 3.01, 0], [0.23, 0, 3.21]]}, {"site": "Ga", "mean": 0.87, "tensor": [[-0.04, 0, 0.81], [0, 2.19, 0], [0.58, 0, 0.46]]}, {"site": "As", "mean": -3.3, "tensor": [[-2.49, 0, 0.12], [0, -4.6, 0], [-0.02, 0, -2.81]]}, {"site": "O", "mean": -2.9, "tensor": [[-3.38, 0, -1.01], [0, -2.4, 0], [-0.45, 0, -2.93]]}], "infrared_active_frequencies_cm-1": [39, 79, 99, 103, 114, 124, 125, 165, 170, 238, 290, 500], "permittivity_that_each_adds": [3.35, 0.05, 2.58, 0.3, 1.07, 0.97, 2.88, 0.27, 0.17, 0.7, 0.59, 0.42], "other_optical_frequencies_cm-1": [42, 65, 65, 77, 79, 99, 100, 109, 120, 133, 159, 174, 263, 288, 496], "highest_polar_longitudinal_frequency_cm-1": 537}, "structure": {"cell": {"a": 6.519, "b": 4.44, "c": 9.445, "beta": 100.71}, "sites": [["Ba", "2e", 0.1923, 0.25, 0.401], ["Ba", "2e", 0.6995, 0.25, 0.9379], ["Ga", "2e", 0.6692, 0.25, 0.3177], ["As", "2e", 0.1481, 0.25, 0.7795], ["O", "2e", 0.4045, 0.25, 0.1934]], "relaxed_in": "r²SCAN+rVV10", "starting_structure": "a calculated one from the Alexandria database"}, "ground_state": {"method": "r²SCAN+rVV10", "program": "dft", "energy_above_hull_meV_per_atom": 67, "magnetic_order": "none"}, "notes_on_the_results": {"notes": ["The least direct gap is only 0.32 eV in r²SCAN+rVV10, whose gaps are usually too narrow, so the electronic permittivity and the figures that grow with it may be too large. In our tests r²SCAN's ε∞ was 7% above measurement in GaAs, but 29% in Cu₂O, whose band edge has d states.", "Of the 13.3 that the ions add to the mean permittivity, 3.35 comes from the vibration at 39 cm⁻¹ (kinetic energy 88% Ba), 2.88 from that at 125 cm⁻¹ (68% As and 30% Ga) and 2.58 from that at 99 cm⁻¹ (52% As, 37% Ba and 11% Ga). The polar vibrations' mean frequency, weighted by what each adds and taken over inverse squares, is 68 cm⁻¹.", "The lowest optical vibration's kinetic energy is 88% Ba, and the highest one's 85% O and 15% Ga.", "With so narrow a gap the electronic permittivity can be far off.", "The structure's symmetry forbids piezoelectricity.", "The remaining notes are on the crystal's structure and ground state.", "In r²SCAN+rVV10, a gap as narrow as this crystal's is often half the real one, or less."]}, "run_times": {"this_property": ["r²SCAN+rVV10 finite-difference Γ-point phonons with their ground state (10 atoms, 144 k-points): 3.5 min on 16 vCPUs (Intel Xeon).", "r²SCAN DFPT permittivity and Born charges with their ground state (10 atoms, 144 k-points, further k-points of its own for the field's response): 1.8 min on 16 vCPUs (Intel Xeon).", "Together these used 85 vCPU-minutes."]}}